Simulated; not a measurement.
{"formula": "C4H10DyN3O12", "space_group": "P-1", "property": "refractive index and optical absorption", "method": {"name": "r²SCAN+rVV10 by independent particles, moved to HSE06's gap, without excitons, local fields, phonons or spin–orbit coupling", "program": "our DFT code", "known_error": "We have no test with 4f electrons held in the core, and in our tests on 54 other crystals with direct gaps over 1.2 eV, it missed the refractive index measured below the gap by 3% on average."}, "notes": ["Local fields would lower the index and the absorption most for light polarised perpendicular to its layers. In our tests on four layered semiconductors, that index less the one within the layers was 0.2 to 0.6 too high, so a large birefringence may be half the real one, and a small one many times too small or of the wrong sign. The 4f electrons of Dy are held in the core, so every transition from or to them is missing, and the real crystal can absorb light below these onsets.", "The nitrate ion also absorbs light near 4.1 eV, by an excitation within the ion, which a band gap leaves out (in water at 303 nm: Holliman et al., 2017, Sci. Rep. 7, 11105).", "Coordinates of k are in the reciprocal axes of the conventional cell.", "The remaining notes are on the crystal's structure and ground state.", "Dy is calculated as trivalent, with its 4f electrons held in the core, so their moment and levels are left out. Its PAW file is pslibrary's, regenerated with an added f projector that was set by agreement with VASP.", "The gap in r²SCAN+rVV10 is usually too narrow, but the 4f levels that are left out, above all Pr's and Tb's, can really lie inside a wide gap, and make the real one narrower still."], "caution": "Some of these results are doubtful; see the notes after them.", "structure": {"cell": {"a": 7.871, "b": 8.675, "c": 9.564, "alpha": 66.84, "beta": 89.26, "gamma": 71.39}, "sites": [["Dy", "2i", 0.0909, 0.4798, 0.2567], ["C", "2i", 0.0968, 0.7416, 0.4406], ["C", "2i", 0.1117, 0.1908, 0.0881], ["C", "2i", 0.1715, 0.8892, 0.4195], ["C", "2i", 0.195, -0.0086, 0.1414], ["O", "2i", 0.0145, 0.2791, 0.465], ["O", "2i", 0.0173, 0.2708, 0.9597], ["O", "2i", 0.1422, 0.2614, 0.1723], ["O", "2i", 0.1539, 0.6502, 0.3648], ["O", "2i", 0.205, 0.3439, 0.6958], ["O", "2i", 0.2133, 0.5057, 0.8167], ["O", "2i", 0.2648, 0.8293, 0.8188], ["O", "2i", 0.3394, 0.5133, 0.1199], ["O", "2i", 0.3638, 0.2909, 0.4231], ["O", "2i", 0.4349, 0.9572, 0.6684], ["O", "2i", 0.4716, 0.8917, 0.9124], ["O", "2i", 0.4555, 0.387, 0.7323], ["N", "2i", 0.2928, 0.9066, 0.2989], ["N", "2i", 0.2938, 0.4106, 0.7493], ["N", "2i", 0.3894, 0.8907, 0.8039], ["H", "2i", 0.0623, 1.0166, 0.3869], ["H", "2i", 0.0911, 0.934, 0.1384], ["H", "2i", 0.2459, 0.86, 0.5278], ["H", "2i", 0.2912, 0.9621, 0.0643], ["H", "2i", 0.3098, 0.6033, 0.0146], ["H", "2i", 0.3367, 0.2224, 0.5233], ["H", "2i", 0.3725, 0.9796, 0.3056], ["H", "2i", 0.3824, 0.7824, 0.3155], ["H", "2i", 0.43, 0.5384, 0.1685], ["H", "2i", 0.4413, 0.2018, 0.3889]], "relaxed_in": "r²SCAN+rVV10", "starting_structure": "a measured one from the Crystallography Open Database"}, "values": {"refractive_index_at_long_wavelengths": 1.61, "electronic_permittivity": 2.6, "refractive_index_at_589_nm": 1.63, "refractive_index_at_589_nm_by_polarisation": {"at 48° from b": 1.54, "at 25° from a": 1.65, "at 28° from c": 1.7}, "birefringence_at_long_wavelengths": 0.145, "birefringence_at_589_nm": 0.155, "abbe_number": 52, "onset_of_direct_absorption_at_1_per_μm_eV": 5.26, "onset_above_band_gap_eV": 0.07, "onset_of_direct_absorption_at_10_per_μm_eV": 6.53, "direct_absorption_at_589_nm_per_μm": 0, "efficiency_of_an_ideal_solar_cell_0.5_μm_thick_by_direct_absorption_percent": 0.0}, "ground_state": {"method": "r²SCAN+rVV10", "program": "our DFT code", "energy_above_hull_meV_per_atom": 349, "magnetic_order_without_4f_moments": "none"}, "notes_on_the_results": {"notes": ["Every transition is moved up by 1.52 eV, which makes the least direct gap 5.20 eV, as in HSE06. That is also its band gap, to within 0.02 eV.", "The transition across r²SCAN+rVV10's least direct gap, at the zone-boundary point k = (0.5, 0.5, 0.5), is forbidden or nearly so: its Kane energy 2|p|²/m is under 0.01 eV. The first transition at that point whose mean Kane energy is 1 eV or more lies 1.95 eV higher.", "Some polarisation reaches 1 per μm at 5.22 eV, but from 5.33 to 5.91 eV none does, and only at 6.39 eV do they all. The first polarisation lies at 37° from c and the last at 59° from b, 75° apart. In between, the strongest absorption falls back to 0.00 per μm, at 5.49 eV.", "Up to 12 eV, the mean ε₂, smoothed by 0.1 eV, has peaks of 4.6 at 7.2 eV, 1.8 at 8.3 eV and 2.3 at 10.5 eV.", "A weaker band lies below the main absorption, and the onset at 1 per μm may be either's.", "The onsets share the error of HSE06's gap. In our tests on crystals other than halides to which it gave 4 to 6 eV, HSE06 missed 14 measured band gaps by 0.4 eV on average, nearly always too narrow, and 28 edges of absorption by as much, either way.", "The remaining notes are on the crystal's structure and ground state.", "Its volume ends 5% smaller than in the measured structure from which it began. The calculation leaves out thermal and zero-point expansion."]}, "run_times": {"this_property": ["Our DFT code, HSE06 single point with band energies (60 atoms, 12 k-points, bands at 6 k-points): 9.3 min on 16 vCPUs (AMD EPYC).", "Our DFT code, r²SCAN+rVV10 single point with independent-particle optics (60 atoms, 36 k-points, 274 bands, k·p interpolation between the k-points): 71 s on 16 vCPUs (AMD EPYC).", "Our DFT code, r²SCAN+rVV10 single point with independent-particle optics (60 atoms, 36 k-points, 1 k-point for the optics, 99 empty bands): 49 s on 16 vCPUs (AMD EPYC).", "Together these used 3.0 vCPU-hours."]}}